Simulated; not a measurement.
{"title": "Si₂Cl₆(g) + H* → SiCl₃* + SiHCl₃(g), at a surface Ge atom on H-covered Ge(111)", "sort": "exchange with a surface group", "process": "epitaxy on Ge from the vapour, or its doping, pretreatment or contamination", "equation": "Si₂Cl₆(g) + H* → SiCl₃* + SiHCl₃(g)", "surface": "H-covered Ge(111): unreconstructed. Each dangling bond bears H. The site is a surface Ge atom. In the equation, * marks a group on the surface.", "molecules": ["hexachlorodisilane"], "series": [{"series": "exchange with a surface group, as the reaction changes (crystal: Ge; face: (111); cover of the other sites: H; at a surface Ge atom)", "what_changes": "the reaction", "here": "Si₂Cl₆(g) + H* → SiCl₃* + SiHCl₃(g)"}, {"series": "exchange with a surface group, as the crystal changes (reaction: Si₂Cl₆(g) + H* → SiCl₃* + SiHCl₃(g); face: (111); cover of the other sites: H)", "what_changes": "the crystal", "here": "Ge, at a surface Ge atom"}, {"series": "exchange with a surface group, as the face changes (reaction: Si₂Cl₆(g) + H* → SiCl₃* + SiHCl₃(g); crystal: Ge; cover of the other sites: H; at a surface Ge atom)", "what_changes": "the face", "here": "(111)"}], "method": {"slab": "The slab has 8 atomic layers, and was built at the bulk's r²SCAN+rVV10 lattice constants. Its lowest two layers are held, as is the underside's ending of H. The top's reconstruction and cover were chosen, and weren't tested against others. For this record DFT relaxed all but the 27 held atoms of the slab's 90 (Ge₇₂H₁₈), in a periodic cell of 12.00 by 12.00 Å at 120° (1.25 nm²) that is 32.5 Å high.", "dft": "Plane-wave PAW DFT in our DFT code, with a cutoff of 510 eV (around which the plane waves fade out), a 2×2 mesh of k-points shifted from Γ by 0.5 and 0.5 of a step, Gaussian smearing of 0.02 eV and a dipole correction. Each gas is one molecule in a box, at the same cutoff. Structures were converged on r²SCAN+rVV10's own forces, to 0.03 eV/Å unless a doubt says otherwise, by our optimiser, in which a learned potential only chooses the next point. Each energy is then a single point with a search for lower electronic states, magnetic ones included. The values in HSE06-D3(BJ), rev-vdW-DF2 and RPBE are such single points on r²SCAN+rVV10's structures, and not those methods' own minima or saddles. RPBE has no dispersion term, so can put a state that dispersion binds, as it does a large adsorbed molecule, far too high.", "search": "Paths were searched with the potential PET-MAD (PET-MAD-S 1.6, learned from r²SCAN without spin), with D3(BJ) added. From 1 choice of reacting atoms it relaxed 102 poses with the bonds half made, tried to climb from 8 of them to saddles, and drove the bonds from 10 other starts, and found 3 paths, repeats included. One of the lowest paths was then tried in DFT. Each saddle has a negative curvature in DFT, and was followed down on both sides. A lower path, or another reaction altogether, may exist. Any barrier between the gas and the path's start wasn't searched for in DFT.", "clusters": "A value “on a cluster” is the slab's in HSE06-D3(BJ), plus the named method's less HSE06-D3(BJ)'s on H10Cl6Ge4Si2, which is cut from each structure around the reacting atoms, with H on its 9 cut bonds. A gas is its own cluster. Those runs are our DFT code's, all-electron and scalar-relativistic, with the functionals in x2c-TZVPPall with added diffuse functions, and with no counterpoise correction. Whatever the cluster leaves out, such as most of a molecule's binding by dispersion, stays the hybrid's. As a test of the cut, the change from r²SCAN+rVV10 to HSE06-D3(BJ) in the barrier differs by 0.11 eV between cluster and slab, or 5% of that value.", "zero_point_terms": "They are harmonic, from the vibrations of 13 atoms at and around the reacting bonds, with all the others held. Each is for r²SCAN+rVV10's own states, and needn't suit a method whose value is between others.", "warnings": "The optimiser's points go through the program's interface for dynamics, which can warn of a trajectory's energy whenever the search jumps to an unrelated structure. A real change of electronic state at a given structure shows against its single point, and is then listed as a doubt."}, "known_errors": ["This sort of step hasn't been checked against measurements. Where 17 of our saddles' energies from the gas were set against experiments, mostly for small molecules on silicon and metals, r²SCAN+rVV10 was off by 0.38 eV on average (70% of their mean size), and too low in 16. On the same structures the error was 0.30 eV (55%) in rev-vdW-DF2, 0.28 eV (51%) in RPBE.", "In 94 random steps of this kind, a second search with two to four times the tries found a path more than 0.1 eV lower, or one with no barrier, in 6, where barriers averaged 1.0 eV. Six slower ones hadn't ended, and neither search can find a mechanism that wasn't among its routes.", "On our structures, mostly of non-metals, VASP's single points repeated 133 of r²SCAN+rVV10's barriers to 0.008 eV on average (1% of their mean size), and 159 reaction energies to 0.012 eV (1%). A finer k-mesh moved such values by under 0.01 eV on average (under 1%), and by 0.17 eV at most.", "Energies are electronic ones, extrapolated to no smearing, with no zero-point, thermal or entropy terms and no spin–orbit coupling. They hold for this slab and coverage, and the slab's size wasn't varied for this case."], "reacting_bonds": {"site_and_mechanism": "the two bonds swap partners", "bonds_to_form": ["Si91–Ge5", "Si92–H89"], "bonds_to_break": ["Si91–Si92", "Ge5–H89"]}, "outcome": "Two saddles were found on the path.", "values": [{"quantity": "barrier", "definition": "The energy of saddle 2 less that of the path's start. It's the path's largest rise from a minimum to a later saddle.", "eV": {"r²SCAN+rVV10": 2.15, "HSE06-D3(BJ)": 2.04, "rev-vdW-DF2": 1.9, "RPBE": 2.91, "ωB97M-V on a cluster": 2.15}, "agreement": "The slab's 3 methods with dispersion span 0.25 eV, or 12% of r²SCAN+rVV10's value.", "zero_point_term_to_add_eV": {"r²SCAN+rVV10": 0.0}}, {"quantity": "saddle's energy from the gas", "definition": "The energy of saddle 2 less that of the reactants apart. It's negative where the saddle lies below the gas's level.", "eV": {"r²SCAN+rVV10": 1.83, "HSE06-D3(BJ)": 1.52, "rev-vdW-DF2": 1.58, "RPBE": 3.12, "ωB97M-V on a cluster": 1.68}, "agreement": "The slab's 3 methods with dispersion agree on the sign, and span 0.31 eV, or 17% of r²SCAN+rVV10's value. RPBE, without dispersion, has the same sign as r²SCAN+rVV10.", "zero_point_term_to_add_eV": {"r²SCAN+rVV10": 0.0}}, {"quantity": "reverse barrier", "definition": "The energy of saddle 2 less that of the path's end. It's the largest such rise on the way back from the path's end.", "eV": {"r²SCAN+rVV10": 2.74, "HSE06-D3(BJ)": 2.77, "rev-vdW-DF2": 2.46, "RPBE": 3.0, "ωB97M-V on a cluster": 2.92}, "agreement": "The slab's 3 methods with dispersion span 0.31 eV, or 11% of r²SCAN+rVV10's value.", "zero_point_term_to_add_eV": {"r²SCAN+rVV10": -0.03}}, {"quantity": "largest rise", "definition": "Each method's own largest rise from one state to a later one, between the reactants and the products, among the states that it calculated. In r²SCAN+rVV10 it's from the path's start to saddle 2.", "eV": {"r²SCAN+rVV10": 2.15, "HSE06-D3(BJ)": 2.04, "rev-vdW-DF2": 1.9, "RPBE": 3.12, "ωB97M-V on a cluster": 2.15}, "agreement": "The slab's 3 methods with dispersion span 0.25 eV, or 12% of r²SCAN+rVV10's value.", "zero_point_term_to_add_eV": {"r²SCAN+rVV10": 0.0}}, {"quantity": "adsorption energy", "definition": "The energy of the path's start less that of the reactants apart. It's negative where the gas binds, before it reacts. Only places near the reacting sites were searched.", "eV": {"r²SCAN+rVV10": -0.32, "HSE06-D3(BJ)": -0.51, "rev-vdW-DF2": -0.32, "RPBE": 0.21, "ωB97M-V on a cluster": -0.47}, "agreement": "The slab's 3 methods with dispersion agree on the sign, and span 0.19 eV, or 59% of r²SCAN+rVV10's value. RPBE, without dispersion, has the opposite sign to r²SCAN+rVV10.", "zero_point_term_to_add_eV": {"r²SCAN+rVV10": 0.01}}, {"quantity": "reaction energy", "definition": "The energy of the products apart less that of the reactants apart. It's negative where the step releases energy. The surface after was relaxed from this path's end, and may not be in its lowest form.", "eV": {"r²SCAN+rVV10": -0.6, "HSE06-D3(BJ)": -0.8, "rev-vdW-DF2": -0.59, "RPBE": -0.11, "ωB97M-V on a cluster": -0.82}, "agreement": "The slab's 3 methods with dispersion agree on the sign, and span 0.21 eV, or 35% of r²SCAN+rVV10's value. RPBE, without dispersion, has the same sign as r²SCAN+rVV10.", "zero_point_term_to_add_eV": {"r²SCAN+rVV10": 0.03}}, {"quantity": "reaction energy before anything leaves", "definition": "The energy of the path's end less that of the reactants apart.", "eV": {"r²SCAN+rVV10": -0.91, "HSE06-D3(BJ)": -1.25, "rev-vdW-DF2": -0.88, "RPBE": 0.12, "ωB97M-V on a cluster": -1.25}, "agreement": "The slab's 3 methods with dispersion agree on the sign, and span 0.37 eV, or 41% of r²SCAN+rVV10's value. RPBE, without dispersion, has the opposite sign to r²SCAN+rVV10.", "zero_point_term_to_add_eV": {"r²SCAN+rVV10": 0.04}}, {"quantity": "desorption energy of what leaves", "definition": "The energy of the products apart less that of the path's end. It includes the surface's relaxation afterwards, and no barrier to it was searched for.", "eV": {"r²SCAN+rVV10": 0.3, "HSE06-D3(BJ)": 0.45, "rev-vdW-DF2": 0.29, "RPBE": -0.23, "ωB97M-V on a cluster": 0.43}, "agreement": "The slab's 3 methods with dispersion agree on the sign, and span 0.16 eV, or 53% of r²SCAN+rVV10's value. RPBE, without dispersion, has the opposite sign to r²SCAN+rVV10.", "zero_point_term_to_add_eV": {"r²SCAN+rVV10": -0.01}}], "rate_constants": {"about": "log₁₀ of rates in s⁻¹ over one saddle at one site, by harmonic transition-state theory. Each takes its method's energies, and r²SCAN+rVV10's quantum vibrations of the atoms that the zero-point terms cover, with those under 50 cm⁻¹ raised to that. The spread is that of the methods with dispersion. It isn't the whole error, since tunnelling, other paths, anharmonic motion and the other atoms' entropy are left out. None is given where a barrier is too low for the theory, or from a molecule that the method binds by under 3kT. They haven't been checked against measurements, and aren't rates of growth or etching.", "tables": [{"of": "From the gas over saddle 2. It's for a free site and an ideal gas at 1 Torr, and holds while adsorbed molecules mostly desorb again. None is given where they would mostly fill the site.", "rates": [{"celsius": 300, "log10_per_second": {"r²SCAN+rVV10": -16.1, "HSE06-D3(BJ)": -13.4, "rev-vdW-DF2": -13.9, "RPBE": -27.5, "ωB97M-V on a cluster": -14.8}, "spread_in_decades": 2.7}, {"celsius": 400, "log10_per_second": {"r²SCAN+rVV10": -13.6, "HSE06-D3(BJ)": -11.3, "rev-vdW-DF2": -11.7, "RPBE": -23.2, "ωB97M-V on a cluster": -12.4}, "spread_in_decades": 2.3}, {"celsius": 500, "log10_per_second": {"r²SCAN+rVV10": -11.7, "HSE06-D3(BJ)": -9.7, "rev-vdW-DF2": -10.0, "RPBE": -20.1, "ωB97M-V on a cluster": -10.7}, "spread_in_decades": 2.0}]}, {"of": "From the path's start over saddle 2. The molecule can desorb instead, so this doesn't rank gases by how readily they react.", "rates": [{"celsius": 300, "log10_per_second": {"r²SCAN+rVV10": -6.4, "HSE06-D3(BJ)": -5.4, "rev-vdW-DF2": -4.2, "RPBE": null, "ωB97M-V on a cluster": -6.4}, "spread_in_decades": 2.2}, {"celsius": 400, "log10_per_second": {"r²SCAN+rVV10": -3.6, "HSE06-D3(BJ)": -2.7, "rev-vdW-DF2": -1.7, "RPBE": null, "ωB97M-V on a cluster": -3.6}, "spread_in_decades": 1.9}, {"celsius": 500, "log10_per_second": {"r²SCAN+rVV10": -1.5, "HSE06-D3(BJ)": -0.8, "rev-vdW-DF2": 0.1, "RPBE": null, "ωB97M-V on a cluster": -1.5}, "spread_in_decades": 1.6}]}, {"of": "Backwards from the path's end over saddle 2. The molecule can desorb instead, so this doesn't rank gases by how readily they react.", "rates": [{"celsius": 300, "log10_per_second": {"r²SCAN+rVV10": -11.7, "HSE06-D3(BJ)": -12.0, "rev-vdW-DF2": -9.3, "RPBE": null, "ωB97M-V on a cluster": -13.4}, "spread_in_decades": 4.1}, {"celsius": 400, "log10_per_second": {"r²SCAN+rVV10": -8.2, "HSE06-D3(BJ)": -8.4, "rev-vdW-DF2": -6.1, "RPBE": null, "ωB97M-V on a cluster": -9.6}, "spread_in_decades": 3.5}, {"celsius": 500, "log10_per_second": {"r²SCAN+rVV10": -5.5, "HSE06-D3(BJ)": -5.8, "rev-vdW-DF2": -3.7, "RPBE": null, "ωB97M-V on a cluster": -6.8}, "spread_in_decades": 3.1}]}]}, "states": {"about": "All of these are r²SCAN+rVV10's, unless a key names another method. An atom's number is its place in the cell, and a bonded neighbour is any atom within about 1.3 times the sum of the covalent radii, which at a saddle can be a mere contact. Energies count from the surface before the step, with any arriving gas far away. An imaginary wavenumber is from DFT's curvature along a direction that the optimiser's model gave, so its size is a lower limit. Stiff vibrations are the harmonic ones above 1300 cm⁻¹, of the atoms around the reacting bonds alone. Bader's charges are left out where their basins were doubtful, and on a slab with covalent bonds between like atoms, where their signs can mislead. Löwdin's are on another scale, and are too positive by the electrons that their orbitals miss, as their mean shows. A slab's gap and edges are those of the whole thin slab at its k-points, surface states and underside included, so they aren't the material's own. Those points omit Γ, so they can overstate even the slab's gap, and serve only to compare states. Where a molecule has no bound empty level, its LUMO is a state of its box. The dipole is the whole cell's, and is positive where its positive end is on top.", "in_order": [{"state": "the surface before the step", "is": "a minimum", "lengths_Å": {"Ge5–H89": 1.54}, "stiff_vibrations_per_cm": [2036], "bonded_neighbours_Å": {"Ge5": "H89 1.54, Ge18 2.44, Ge14 2.44, Ge17 2.44", "H89": "Ge5 1.54"}, "loewdin_charges_e": {"Ge5": 0.1, "H89": -0.02, "mean of all atoms": 0.03}, "gap_eV": {"r²SCAN+rVV10": 1.32, "HSE06-D3(BJ)": 1.65}, "band_edges_from_the_vacuum_eV": {"r²SCAN+rVV10": {"highest_filled": -4.62, "lowest_empty": -3.3}, "HSE06-D3(BJ)": {"highest_filled": -4.78, "lowest_empty": -3.13}}, "dipole_e_Å": 0.01}, {"state": "the arriving gas", "is": "a molecule of Si₂Cl₆", "lengths_Å": {"Si91–Si92": 2.33}, "bonded_neighbours_Å": {"Si91": "Cl96 2.03, Cl98 2.03, Cl97 2.03, Si92 2.33", "Si92": "Cl93 2.03, Cl94 2.03, Cl95 2.03, Si91 2.33"}, "loewdin_charges_e": {"Si91": 0.91, "Si92": 0.91, "mean of all atoms": 0.08}, "homo_lumo_gap_eV": {"r²SCAN+rVV10": 6.07, "HSE06-D3(BJ)": 6.81}}, {"state": "the path's start", "is": "a minimum", "energy_eV": -0.32, "lengths_Å": {"Si91–Ge5": 4.92, "Si92–H89": 4.02, "Si91–Si92": 2.33, "Ge5–H89": 1.54}, "stiff_vibrations_per_cm": [2077], "bonded_neighbours_Å": {"Ge5": "H89 1.54, Ge14 2.44, Ge18 2.44, Ge17 2.44", "H89": "Ge5 1.54", "Si91": "Cl96 2.03, Cl97 2.04, Cl98 2.04, Si92 2.33", "Si92": "Cl94 2.03, Cl95 2.03, Cl93 2.03, Si91 2.33"}, "loewdin_charges_e": {"Ge5": 0.1, "H89": -0.04, "Si91": 0.9, "Si92": 0.91, "mean of all atoms": 0.03}, "gap_eV": {"r²SCAN+rVV10": 1.31, "HSE06-D3(BJ)": 1.65}, "dipole_e_Å": 0.04}, {"state": "saddle 1", "is": "a saddle", "energy_eV": 1.61, "lengths_Å": {"Si91–Ge5": 3.91, "Si92–H89": 1.59, "Si91–Si92": 2.37, "Ge5–H89": 2.5}, "angles_deg": {"Si92–Si91–Ge5": 76, "H89–Ge5–Si91": 42, "Si91–Si92–H89": 81, "Ge5–H89–Si92": 162}, "imaginary_wavenumber_per_cm": 43, "stiff_vibrations_per_cm": [1498], "bonded_neighbours_Å": {"Ge5": "Ge14 2.43, Ge17 2.43, Ge18 2.47", "H89": "Si92 1.59", "Si91": "Cl96 2.04, Cl98 2.09, Cl97 2.09, Si92 2.37", "Si92": "H89 1.59, Cl95 2.09, Cl94 2.09, Cl93 2.17, Si91 2.37"}, "loewdin_charges_e": {"Ge5": 0.23, "H89": -0.16, "Si91": 0.82, "Si92": 0.83, "mean of all atoms": 0.03}, "gap_eV": {"r²SCAN+rVV10": 0.45, "HSE06-D3(BJ)": 0.77}, "dipole_e_Å": -0.92}, {"state": "intermediate 1", "is": "a minimum", "energy_eV": 1.34, "lengths_Å": {"Si91–Ge5": 4.14, "Si92–H89": 1.49, "Si91–Si92": 2.49, "Ge5–H89": 3.34}, "other_bonds_since_the_reactants": "Ge5–Cl97 formed"}, {"state": "saddle 2", "is": "a saddle", "energy_eV": 1.83, "lengths_Å": {"Si91–Ge5": 3.36, "Si92–H89": 1.48, "Si91–Si92": 2.62, "Ge5–H89": 2.9}, "angles_deg": {"Si92–Si91–Ge5": 82, "H89–Ge5–Si91": 58, "Si91–Si92–H89": 93, "Ge5–H89–Si92": 127}, "imaginary_wavenumber_per_cm": 134, "stiff_vibrations_per_cm": [2180], "bonded_neighbours_Å": {"Ge5": "Ge14 2.44, Ge17 2.44, Ge18 2.44", "H89": "Si92 1.48", "Si91": "Cl96 2.06, Cl98 2.11, Cl97 2.11, Si92 2.62", "Si92": "H89 1.48, Cl94 2.08, Cl95 2.08, Cl93 2.15, Si91 2.62"}, "loewdin_charges_e": {"Ge5": 0.21, "H89": -0.15, "Si91": 0.69, "Si92": 0.88, "mean of all atoms": 0.03}, "gap_eV": {"r²SCAN+rVV10": 0.35, "HSE06-D3(BJ)": 0.65}, "dipole_e_Å": -1.0}, {"state": "the path's end", "is": "a minimum", "energy_eV": -0.91, "lengths_Å": {"Si91–Ge5": 2.37, "Si92–H89": 1.47, "Si91–Si92": 5.89, "Ge5–H89": 5.82}, "stiff_vibrations_per_cm": [2293], "bonded_neighbours_Å": {"Ge5": "Si91 2.37, Ge17 2.45, Ge14 2.45, Ge18 2.45", "H89": "Si92 1.47", "Si91": "Cl97 2.05, Cl98 2.05, Cl96 2.05, Ge5 2.37", "Si92": "H89 1.47, Cl94 2.03, Cl95 2.03, Cl93 2.03"}, "loewdin_charges_e": {"Ge5": -0.05, "H89": -0.1, "Si91": 0.93, "Si92": 1.07, "mean of all atoms": 0.03}, "gap_eV": {"r²SCAN+rVV10": 1.32, "HSE06-D3(BJ)": 1.65}, "dipole_e_Å": -0.25}, {"state": "the surface after the step", "is": "a minimum", "lengths_Å": {"Si91–Ge5": 2.37}, "bonded_neighbours_Å": {"Ge5": "Si91 2.37, Ge14 2.45, Ge18 2.45, Ge17 2.45", "Si91": "Cl96 2.05, Cl97 2.05, Cl98 2.05, Ge5 2.37"}, "loewdin_charges_e": {"Ge5": -0.05, "Si91": 0.93, "mean of all atoms": 0.03}, "gap_eV": {"r²SCAN+rVV10": 1.32, "HSE06-D3(BJ)": 1.65}, "band_edges_from_the_vacuum_eV": {"r²SCAN+rVV10": {"highest_filled": -4.91, "lowest_empty": -3.59}, "HSE06-D3(BJ)": {"highest_filled": -5.1, "lowest_empty": -3.44}}, "dipole_e_Å": -0.19}, {"state": "the leaving gas", "is": "a molecule of SiHCl₃", "lengths_Å": {"Si92–H89": 1.47}, "stiff_vibrations_per_cm": [2304], "bonded_neighbours_Å": {"H89": "Si92 1.47", "Si92": "H89 1.47, Cl93 2.03, Cl95 2.03, Cl94 2.03"}, "loewdin_charges_e": {"H89": -0.08, "Si92": 1.09, "mean of all atoms": 0.07}, "homo_lumo_gap_eV": {"r²SCAN+rVV10": 7.45, "HSE06-D3(BJ)": 8.21}}]}, "structures": {"about": "Positions in Å of the reacting groups and the atoms that hold them, with the vacuum along +z. The slab is periodic in its plane, so two bonded atoms may be printed a cell apart. The minima and saddles are r²SCAN+rVV10's.", "the path's start": "Ge5 2.01 5.76 18.09; Ge14 2.01 3.45 17.31; Ge17 0.01 6.92 17.32; Ge18 4.01 6.92 17.33; H89 2.00 5.75 19.63; Si91 2.64 6.50 22.91; Si92 0.81 5.15 23.42; Cl93 -0.04 4.47 21.70; Cl94 1.43 3.57 24.54; Cl95 -0.55 6.24 24.46; Cl96 3.44 7.21 24.64; Cl97 4.03 5.42 21.90; Cl98 2.01 8.06 21.76", "saddle 1": "Ge5 1.92 5.72 17.97; Ge14 2.02 3.39 17.31; Ge17 -0.05 6.97 17.32; Ge18 4.01 6.92 17.43; H89 0.65 5.02 20.01; Si91 2.27 5.95 21.86; Si92 0.25 4.76 21.53; Cl93 -1.57 3.71 20.98; Cl94 1.07 3.10 22.50; Cl95 -0.79 6.25 22.58; Cl96 3.06 6.32 23.70; Cl97 3.74 4.94 20.75; Cl98 2.11 7.78 20.86", "saddle 2": "Ge5 2.00 5.77 18.00; Ge14 2.00 3.41 17.38; Ge17 -0.04 6.95 17.39; Ge18 4.05 6.95 17.39; H89 -0.07 4.57 19.64; Si91 2.12 5.84 21.36; Si92 -0.13 4.53 21.11; Cl93 -1.99 3.46 21.20; Cl94 1.00 3.07 22.06; Cl95 -0.84 6.24 22.06; Cl96 2.42 6.00 23.39; Cl97 3.93 4.95 20.73; Cl98 2.25 7.85 20.73", "the path's end": "Ge5 2.00 5.77 18.10; Ge14 2.01 3.44 17.34; Ge17 0.00 6.94 17.32; Ge18 4.03 6.93 17.34; H89 -2.69 3.93 21.00; Si91 1.99 5.78 20.47; Si92 -3.47 4.37 22.16; Cl93 -5.25 3.39 22.18; Cl94 -2.44 3.96 23.86; Cl95 -3.80 6.37 22.03; Cl96 0.35 4.81 21.23; Cl97 3.65 4.86 21.23; Cl98 1.96 7.69 21.22"}, "run_times": ["relaxations with the learned potential PET-MAD and D3(BJ) (90 atoms): 14 s on 8 vCPUs (Intel Xeon).", "search for the step's paths with the learned potential PET-MAD and D3(BJ) (98 atoms): 1,902 s on 16 vCPUs (Intel Xeon).", "r²SCAN+rVV10 relaxation in our DFT code, with the learned potential PET-MAD choosing the steps, 4 runs (90 to 98 atoms): 97 to 133 s each on 16 vCPUs (AMD EPYC, Intel Xeon).", "r²SCAN+rVV10 single point in our DFT code, with a search for lower electronic states, 9 runs (90 to 98 atoms): 186 to 374 s each on 16 vCPUs (AMD EPYC, AMD EPYC 9755, Intel Xeon, Intel Xeon 6975P-C).", "r²SCAN+rVV10 relaxation of a molecule in our DFT code, with the learned potential PET-MAD choosing the steps, 2 runs (5 to 8 atoms): 15 to 67 s each on 8 vCPUs (AMD EPYC, Intel Xeon).", "r²SCAN+rVV10 single point of a molecule in our DFT code, with a search for lower electronic states, 2 runs (5 to 8 atoms): 18 to 29 s each on 8 vCPUs (AMD EPYC, AMD EPYC 9755).", "r²SCAN+rVV10 search for saddles and their ends in our DFT code, with the learned potential PET-MAD choosing the steps (98 atoms): 1,900 s on 16 vCPUs (AMD EPYC).", "rev-vdW-DF2 single point of a molecule in our DFT code, with a search for lower electronic states, 2 runs (5 to 8 atoms): 18 to 55 s each on 8 vCPUs (AMD EPYC, Intel Xeon).", "RPBE single point of a molecule in our DFT code, with a search for lower electronic states, 2 runs (5 to 8 atoms): 8 to 37 s each on 8 vCPUs (AMD EPYC, Intel Xeon).", "HSE06-D3(BJ) single point of a molecule in our DFT code, with a search for lower electronic states, 2 runs (5 to 8 atoms): 22 to 72 s each on 8 vCPUs (AMD EPYC, Intel Xeon).", "rev-vdW-DF2 single point in our DFT code, with a search for lower electronic states (90 atoms): 186 s on 16 vCPUs (Intel Xeon 6975P-C).", "RPBE single point in our DFT code, with a search for lower electronic states (90 atoms): 139 s on 16 vCPUs (Intel Xeon).", "HSE06-D3(BJ) single point in our DFT code, with a search for lower electronic states (90 atoms): 1,370 s on 16 vCPUs (Intel Xeon).", "rev-vdW-DF2 single points on 5 structures in our DFT code, with a search for lower electronic states (98 atoms): 1,261 s on 16 vCPUs (Intel Xeon 6975P-C).", "RPBE single points on 5 structures in our DFT code, with a search for lower electronic states (98 atoms): 981 s on 16 vCPUs (Intel Xeon 6975P-C).", "HSE06-D3(BJ) single points on 5 structures in our DFT code, with a search for lower electronic states (98 atoms): 167 s on one H100.", "r²SCAN+rVV10 force constants by finite differences in our DFT code, 6 runs (90 to 98 atoms): 658 to 3,635 s each on 16 vCPUs (AMD EPYC, Intel Xeon, Intel Xeon 6975P-C, Intel Xeon Platinum 8488C).", "r²SCAN+rVV10 force constants by finite differences in our DFT code, 2 runs (5 to 8 atoms): 120 to 277 s each on 8 vCPUs (AMD EPYC, Intel Xeon).", "single points of a molecule or a capped cluster in HSE06-D3(BJ), ωB97M-V, r²SCAN+rVV10, in a triple-zeta basis, in our DFT code, 8 runs (5 to 22 atoms): 6 to 101 s each on 8 vCPUs (AMD EPYC, AMD EPYC 9755, Intel Xeon)."]}